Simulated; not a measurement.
{"title": "H₂O(g) + H* → OH* + H₂(g), at a surface In atom on InN(11-20)", "sort": "exchange with a surface group", "process": "epitaxy on InN from the vapour, or its doping, pretreatment or contamination", "equation": "H₂O(g) + H* → OH* + H₂(g)", "surface": "InN(11-20): the unreconstructed a-plane. It is clean but for the reacting site. The site is two bonded surface atoms (In and N), which each bear H. The step takes place at the first of those two atoms. In the equation, * marks a group on the surface.", "molecules": ["water"], "series": [{"series": "exchange with a surface group, as the crystal changes (reaction: H₂O(g) + H* → OH* + H₂(g); face: (11-20); cover of the other sites: none; other atom's group: H)", "what_changes": "the crystal", "here": "InN, at a surface In atom"}, {"series": "exchange with a surface group, as the reaction changes (crystal: InN; face: (11-20); cover of the other sites: none; other atom's group: H; at a surface In atom)", "what_changes": "the reaction", "here": "H₂O(g) + H* → OH* + H₂(g)"}, {"series": "exchange with a surface group, as the face changes (reaction: H₂O(g) + H* → OH* + H₂(g); crystal: InN; cover of the other sites: none; other atom's group: H; at a surface In atom)", "what_changes": "the face", "here": "(11-20)"}], "method": {"slab": "The slab has 5 atomic layers, and was built at the bulk's r²SCAN+rVV10 lattice constants. Its lowest layer is held, as is the underside's ending of H. The top's reconstruction and cover were chosen, and weren't tested against others. For this record DFT relaxed all but the 32 held atoms of the slab's 98 (In₄₀N₄₀H₁₈), in a periodic cell of 12.25 by 11.41 Å at 90° (1.40 nm²) that is 25 Å high.", "dft": "Plane-wave PAW DFT in our DFT code, with a cutoff of 540 eV (around which the plane waves fade out), a 2×2 mesh of k-points shifted from Γ by 0.5 and 0.5 of a step, Gaussian smearing of 0.02 eV and a dipole correction. Each gas is one molecule in a box, at the same cutoff. Structures were converged on r²SCAN+rVV10's own forces, to 0.03 eV/Å unless a doubt says otherwise, by our optimiser, in which a learned potential only chooses the next point. Each energy is then a single point with a search for lower electronic states, magnetic ones included. The values in HSE06-D3(BJ), rev-vdW-DF2, RPBE and ωB97M-V are such single points on r²SCAN+rVV10's structures, and not those methods' own minima or saddles. RPBE has no dispersion term, so can put a state that dispersion binds, as it does a large adsorbed molecule, far too high. The values on a finer k-mesh are single points on the same structures. VASP 6.6.1 repeated r²SCAN+rVV10's single points, with its own PAW datasets and a cutoff of 600 eV.", "search": "Paths were searched with the potential PET-MAD (PET-MAD-S 1.6, learned from r²SCAN without spin), with D3(BJ) added. From 1 choice of reacting atoms it relaxed 112 poses with the bonds half made, tried to climb from 19 of them to saddles, and drove the bonds from 10 other starts, and found 12 paths, repeats included. 2 of the lowest paths were then tried in DFT. The record gives one that runs downhill from the gas if there is one, and otherwise the lowest, preferring those without side reactions. Each saddle has a negative curvature in DFT, and was followed down on both sides. A lower path, or another reaction altogether, may exist. Any barrier between the gas and the path's start wasn't searched for in DFT.", "zero_point_terms": "They are harmonic, from the vibrations of 9 atoms at and around the reacting bonds, with all the others held. Each is for r²SCAN+rVV10's own states, and needn't suit a method whose value is between others.", "warnings": "The optimiser's points go through the program's interface for dynamics, which can warn of a trajectory's energy whenever the search jumps to an unrelated structure. A real change of electronic state at a given structure shows against its single point, and is then listed as a doubt."}, "known_errors": ["This sort of step hasn't been checked against measurements. Where 17 of our saddles' energies from the gas were set against experiments, mostly for small molecules on silicon and metals, r²SCAN+rVV10 was off by 0.38 eV on average (70% of their mean size), and too low in 16. On the same structures the error was 0.30 eV (55%) in rev-vdW-DF2, 0.28 eV (51%) in RPBE.", "In 94 random steps of this kind, a second search with two to four times the tries found a path more than 0.1 eV lower, or one with no barrier, in 6, where barriers averaged 1.0 eV. Six slower ones hadn't ended, and neither search can find a mechanism that wasn't among its routes.", "On our structures, mostly of non-metals, VASP's single points repeated 133 of r²SCAN+rVV10's barriers to 0.008 eV on average (1% of their mean size), and 159 reaction energies to 0.012 eV (1%). A finer k-mesh moved such values by under 0.01 eV on average (under 1%), and by 0.17 eV at most.", "Energies are electronic ones, extrapolated to no smearing, with no zero-point, thermal or entropy terms and no spin–orbit coupling. They hold for this slab and coverage, and the slab's size wasn't varied for this case."], "doubts": ["Some of these results are doubtful; see the notes after them."], "reacting_bonds": {"site_and_mechanism": "the molecule's H atom bonds to the surface group's H atom, and the rest of the molecule stays on the surface", "bonds_to_form": ["H100–H97"], "bonds_to_break": ["O99–H100", "In10–H97"], "pairs_that_the_search_drew_together": ["O99–In10"]}, "outcome": "One saddle was found on the path. The path's largest rise is from the adsorbed complex to the products apart.", "values": [{"quantity": "barrier, for a part of the step", "definition": "The energy of the saddle less that of the adsorbed complex. The path itself starts 0.09 eV above the latter, and no barrier between those two was calculated.", "eV": {"r²SCAN+rVV10": 1.43, "HSE06-D3(BJ)": 1.61, "rev-vdW-DF2": 1.34, "RPBE": 1.31, "ωB97M-V": 1.59, "r²SCAN+rVV10 on a finer k-mesh": 1.43, "r²SCAN+rVV10 in VASP": 1.44}, "agreement": "The slab's 4 methods with dispersion span 0.27 eV, or 19% of r²SCAN+rVV10's value.", "zero_point_term_to_add_eV": {"r²SCAN+rVV10": -0.11}}, {"quantity": "saddle's energy from the gas, for a part of the step", "definition": "The energy of the saddle less that of the reactants apart. It's negative where the saddle lies below the gas's level.", "eV": {"r²SCAN+rVV10": -0.11, "HSE06-D3(BJ)": 0.15, "rev-vdW-DF2": -0.04, "RPBE": 0.4, "ωB97M-V": 0.07, "r²SCAN+rVV10 on a finer k-mesh": -0.11, "r²SCAN+rVV10 in VASP": -0.12}, "agreement": "The slab's 4 methods with dispersion disagree on the sign, and span 0.26 eV, or 236% of r²SCAN+rVV10's value. RPBE, without dispersion, has the opposite sign to r²SCAN+rVV10.", "zero_point_term_to_add_eV": {"r²SCAN+rVV10": -0.01}}, {"quantity": "reverse barrier, for a part of the step", "definition": "The energy of the saddle less that of the path's end.", "eV": {"r²SCAN+rVV10": 0.05, "HSE06-D3(BJ)": 0.0, "rev-vdW-DF2": 0.06, "RPBE": 0.01, "ωB97M-V": 0.0, "r²SCAN+rVV10 on a finer k-mesh": 0.05, "r²SCAN+rVV10 in VASP": 0.05}, "agreement": "The slab's 4 methods with dispersion span 0.06 eV.", "zero_point_term_to_add_eV": {"r²SCAN+rVV10": 0.0}}, {"quantity": "largest rise", "definition": "Each method's own largest rise from one state to a later one, between the reactants and the products, among the states that it calculated. In r²SCAN+rVV10 it's from the adsorbed complex to the products apart.", "eV": {"r²SCAN+rVV10": 1.52, "HSE06-D3(BJ)": 1.78, "rev-vdW-DF2": 1.35, "RPBE": 1.31, "ωB97M-V": 1.75, "r²SCAN+rVV10 on a finer k-mesh": 1.52, "r²SCAN+rVV10 in VASP": 1.52}, "agreement": "The slab's 4 methods with dispersion span 0.43 eV, or 28% of r²SCAN+rVV10's value.", "zero_point_term_to_add_eV": {"r²SCAN+rVV10": -0.21}}, {"quantity": "adsorption energy", "definition": "The energy of the adsorbed complex less that of the reactants apart. It's negative where the gas binds, before it reacts. Only places near the reacting sites were searched.", "eV": {"r²SCAN+rVV10": -1.54, "HSE06-D3(BJ)": -1.47, "rev-vdW-DF2": -1.37, "RPBE": -0.92, "ωB97M-V": -1.51, "r²SCAN+rVV10 on a finer k-mesh": -1.54, "r²SCAN+rVV10 in VASP": -1.55}, "agreement": "The slab's 4 methods with dispersion agree on the sign, and span 0.17 eV, or 11% of r²SCAN+rVV10's value. RPBE, without dispersion, has the same sign as r²SCAN+rVV10.", "zero_point_term_to_add_eV": {"r²SCAN+rVV10": 0.1}}, {"quantity": "reaction energy", "definition": "The energy of the products apart less that of the reactants apart. It's negative where the step releases energy. The surface after was relaxed from this path's end, and may not be in its lowest form.", "eV": {"r²SCAN+rVV10": -0.02, "HSE06-D3(BJ)": 0.31, "rev-vdW-DF2": -0.02, "RPBE": 0.31, "ωB97M-V": 0.24, "r²SCAN+rVV10 on a finer k-mesh": -0.02, "r²SCAN+rVV10 in VASP": -0.03}, "agreement": "The slab's 4 methods with dispersion lie on both sides of zero, and span 0.33 eV.", "zero_point_term_to_add_eV": {"r²SCAN+rVV10": -0.11}}, {"quantity": "reaction energy to the lowest product found", "definition": "The same equation's energy, to the lowest product of a separate search over sites and conformers, which a learned potential proposed and DFT relaxed. No path to that product was calculated. This case's series take this value. In it In10 is bonded to N12, N24 and N7; In13 is bonded to O99, N15, N12 and N27; O99 is bonded to H101 and In13.", "eV": {"r²SCAN+rVV10": -0.44, "HSE06-D3(BJ)": -0.24, "rev-vdW-DF2": -0.41, "RPBE": -0.18, "ωB97M-V": -0.3, "r²SCAN+rVV10 on a finer k-mesh": -0.43, "r²SCAN+rVV10 in VASP": -0.44}, "agreement": "The slab's 4 methods with dispersion agree on the sign, and span 0.20 eV, or 45% of r²SCAN+rVV10's value. RPBE, without dispersion, has the same sign as r²SCAN+rVV10."}, {"quantity": "reaction energy before anything leaves", "definition": "The energy of the path's end less that of the reactants apart.", "eV": {"r²SCAN+rVV10": -0.16, "HSE06-D3(BJ)": 0.15, "rev-vdW-DF2": -0.1, "RPBE": 0.39, "ωB97M-V": 0.07, "r²SCAN+rVV10 on a finer k-mesh": -0.16, "r²SCAN+rVV10 in VASP": -0.17}, "agreement": "The slab's 4 methods with dispersion disagree on the sign, and span 0.31 eV, or 194% of r²SCAN+rVV10's value. RPBE, without dispersion, has the opposite sign to r²SCAN+rVV10.", "zero_point_term_to_add_eV": {"r²SCAN+rVV10": -0.01}}, {"quantity": "desorption energy of what leaves", "definition": "The energy of the products apart less that of the path's end. It includes the surface's relaxation afterwards, and no barrier to it was searched for.", "eV": {"r²SCAN+rVV10": 0.14, "HSE06-D3(BJ)": 0.16, "rev-vdW-DF2": 0.08, "RPBE": -0.08, "ωB97M-V": 0.17, "r²SCAN+rVV10 on a finer k-mesh": 0.14, "r²SCAN+rVV10 in VASP": 0.14}, "agreement": "The slab's 4 methods with dispersion agree on the sign, and span 0.09 eV, or 64% of r²SCAN+rVV10's value. RPBE, without dispersion, has the opposite sign to r²SCAN+rVV10.", "zero_point_term_to_add_eV": {"r²SCAN+rVV10": -0.1}}], "notes": ["Where two minima follow each other on the path, the saddle between them wasn't located. They can differ in conformation or in bonding.", "No rate is given, since the barrier or the vibrations that were calculated don't support one."], "states": {"about": "All of these are r²SCAN+rVV10's, unless a key names another method. An atom's number is its place in the cell, and a bonded neighbour is any atom within about 1.3 times the sum of the covalent radii, which at a saddle can be a mere contact. Energies count from the surface before the step, with any arriving gas far away. An imaginary wavenumber is from DFT's curvature along a direction that the optimiser's model gave, so its size is a lower limit. Stiff vibrations are the harmonic ones above 1300 cm⁻¹, of the atoms around the reacting bonds alone. A slab's gap and edges are those of the whole thin slab at its k-points, surface states and underside included, so they aren't the material's own. Those points omit Γ, so they can overstate even the slab's gap, and serve only to compare states. Where a molecule has no bound empty level, its LUMO is a state of its box. The dipole is the whole cell's, and is positive where its positive end is on top.", "in_order": [{"state": "the surface before the step", "is": "a minimum", "lengths_Å": {"In10–H97": 1.72}, "stiff_vibrations_per_cm": [1785, 3436], "bonded_neighbours_Å": {"In10": "H97 1.72, N12 2.10, N24 2.21, N7 2.27", "H97": "In10 1.72"}, "bader_charges_e": {"In10": 1.42, "H97": -0.34}, "gap_eV": {"r²SCAN+rVV10": 1.29, "HSE06-D3(BJ)": 1.94}, "band_edges_from_the_vacuum_eV": {"r²SCAN+rVV10": {"highest_filled": -5.31, "lowest_empty": -4.03}, "HSE06-D3(BJ)": {"highest_filled": -5.68, "lowest_empty": -3.74}}, "dipole_e_Å": 0.41}, {"state": "the arriving gas", "is": "a molecule of H₂O", "lengths_Å": {"O99–H100": 0.96}, "stiff_vibrations_per_cm": [1642, 3812, 3915], "bonded_neighbours_Å": {"O99": "H100 0.96, H101 0.96", "H100": "O99 0.96"}, "bader_charges_e": {"O99": -1.14, "H100": 0.57}, "homo_lumo_gap_eV": {"r²SCAN+rVV10": 7.22, "HSE06-D3(BJ)": 7.97}}, {"state": "the adsorbed complex", "is": "a minimum off the path, the lowest that was found with the gas whole, which may lie at another site", "energy_eV": -1.54, "lengths_Å": {"O99–H100": 1.01, "O99–In5": 2.25, "H100–N15": 1.86}, "stiff_vibrations_per_cm": [1629, 1781, 2887, 3215, 3430], "bonded_neighbours_Å": {"In5": "N4 2.08, N7 2.13, N19 2.15, O99 2.25", "N15": "In13 2.09, In2 2.11, In17 2.16", "O99": "H101 0.99, H100 1.01, In5 2.25", "H100": "O99 1.01"}, "bader_charges_e": {"In5": 1.6, "N15": -1.46, "O99": -1.25, "H100": 0.62, "sum over the atoms from the gas": -0.02}, "gap_eV": {"r²SCAN+rVV10": 1.27, "HSE06-D3(BJ)": 1.93}, "dipole_e_Å": 0.38, "other_bonds_since_the_reactants": "In5–O99 formed"}, {"state": "the path's start", "is": "a minimum", "energy_eV": -1.45, "lengths_Å": {"H100–H97": 2.87, "O99–H100": 0.99, "In10–H97": 1.73, "O99–In10": 3.46}, "other_bonds_since_the_reactants": "In14–O99 formed"}, {"state": "intermediate 1", "is": "a minimum", "energy_eV": -0.13, "lengths_Å": {"H100–H97": 0.77, "O99–H100": 2.07, "In10–H97": 2.37, "O99–In10": 3.55}, "other_bonds_since_the_reactants": "In14–O99 formed"}, {"state": "the saddle", "is": "a saddle", "energy_eV": -0.11, "lengths_Å": {"H100–H97": 0.76, "O99–H100": 2.48, "In10–H97": 2.51, "O99–In10": 2.96}, "angles_deg": {"O99–H100–H97": 150, "In10–H97–H100": 78}, "imaginary_wavenumber_per_cm": 32, "stiff_vibrations_per_cm": [3430, 3441, 4179], "bonded_neighbours_Å": {"In10": "N12 2.04, N24 2.11, N7 2.23", "H97": "H100 0.76", "O99": "H101 0.98, In14 2.11", "H100": "H97 0.76"}, "bader_charges_e": {"In10": 1.54, "H97": -0.02, "O99": -1.25, "H100": 0.04}, "gap_eV": {"r²SCAN+rVV10": 1.22, "HSE06-D3(BJ)": 1.85}, "dipole_e_Å": 0.51, "other_bonds_since_the_reactants": "In14–O99 formed"}, {"state": "the path's end", "is": "a minimum", "energy_eV": -0.16, "lengths_Å": {"H100–H97": 0.76, "O99–H100": 2.86, "In10–H97": 2.72, "O99–In10": 2.34}, "stiff_vibrations_per_cm": [3248, 3409, 4187], "bonded_neighbours_Å": {"In10": "N12 2.06, N24 2.14, N7 2.33, O99 2.34", "H97": "H100 0.76", "O99": "H101 0.99, In14 2.28, In10 2.34", "H100": "H97 0.76"}, "bader_charges_e": {"In10": 1.61, "H97": 0.04, "O99": -1.26, "H100": -0.05}, "gap_eV": {"r²SCAN+rVV10": 1.27, "HSE06-D3(BJ)": 1.91}, "dipole_e_Å": 0.56, "other_bonds_since_the_reactants": "In14–O99 formed"}, {"state": "the surface after the step", "is": "a minimum", "lengths_Å": {"O99–In10": 2.31}, "stiff_vibrations_per_cm": [3249, 3410], "bonded_neighbours_Å": {"In10": "N12 2.05, N24 2.15, N7 2.33, O99 2.31", "O99": "H101 0.99, In14 2.30, In10 2.31"}, "bader_charges_e": {"In10": 1.58, "O99": -1.26}, "gap_eV": {"r²SCAN+rVV10": 1.24, "HSE06-D3(BJ)": 1.87}, "band_edges_from_the_vacuum_eV": {"r²SCAN+rVV10": {"highest_filled": -5.2, "lowest_empty": -3.97}, "HSE06-D3(BJ)": {"highest_filled": -5.54, "lowest_empty": -3.68}}, "dipole_e_Å": 0.52, "other_bonds_since_the_reactants": "In14–O99 formed"}, {"state": "the leaving gas", "is": "a molecule of H₂", "lengths_Å": {"H100–H97": 0.74}, "stiff_vibrations_per_cm": [4427], "bonded_neighbours_Å": {"H97": "H100 0.74", "H100": "H97 0.74"}, "bader_charges_e": {"H97": 0.0, "H100": 0.0}, "homo_lumo_gap_eV": {"r²SCAN+rVV10": 10.91, "HSE06-D3(BJ)": 11.48}}]}, "structures": {"about": "Positions in Å of the reacting groups and the atoms that hold them, with the vacuum along +z. The slab is periodic in its plane, so two bonded atoms may be printed a cell apart. The minima and saddles are r²SCAN+rVV10's.", "the path's start": "N7 5.13 5.04 14.46; In10 7.25 5.73 14.68; N12 7.27 7.85 14.55; In14 11.31 8.69 14.45; N24 8.12 5.06 12.79; H97 7.90 5.07 16.15; O99 10.00 7.49 15.83; H100 9.05 7.65 15.59; H101 10.22 6.55 15.61", "the saddle": "N7 5.27 5.08 14.50; In10 7.28 6.04 14.44; N12 7.09 8.07 14.51; In14 11.08 8.52 14.59; N24 8.16 5.05 12.80; H97 8.01 4.69 16.43; O99 9.80 7.13 15.53; H100 8.41 5.33 16.52; H101 10.33 6.31 15.52", "the path's end": "N7 5.41 5.14 14.51; In10 7.51 6.13 14.52; N12 7.10 8.15 14.49; In14 11.00 8.46 14.53; N24 8.18 5.05 12.80; H97 8.00 4.01 16.16; O99 9.56 6.89 15.35; H100 8.27 4.62 16.52; H101 10.17 6.11 15.37"}, "notes_on_the_results": {"doubts": ["In10–H97 and O99–H100 parted between the path's start and intermediate 1, where no saddle was located, so the saddles given are those of other parts of the step.", "Intermediate 1 lies 1.32 eV above the path's start. No path up to it was converged, so a higher saddle may lie there.", "In the adsorbed complex, from which the barrier counts, the gas is bonded to In5 and not to the reacting site. By the saddle that hold has given way to In14–O99, and the value includes that change.", "In its lowest product the fragment is on a neighbouring In atom, and the group's own site is bare, so the reaction energy includes any difference between those sites."]}, "run_times": ["relaxations with the learned potential PET-MAD and D3(BJ) (98 atoms): 25 s on 8 vCPUs (Intel Xeon).", "search for the step's paths with the learned potential PET-MAD and D3(BJ), 2 runs (101 atoms): 1,948 to 2,388 s each on 16 vCPUs (AMD EPYC).", "r²SCAN+rVV10 relaxation in our DFT code, with the learned potential PET-MAD choosing the steps, 10 runs (98 to 101 atoms): 57 to 216 s each on 16 vCPUs (AMD EPYC, Intel Xeon).", "r²SCAN+rVV10 single point in our DFT code, with a search for lower electronic states, 15 runs (98 to 101 atoms): 112 to 472 s each on 16 vCPUs (AMD EPYC, AMD EPYC 9755, Intel Xeon).", "r²SCAN+rVV10 relaxation of a molecule in our DFT code, with the learned potential PET-MAD choosing the steps, 2 runs (2 to 3 atoms): 17 to 39 s each on 8 vCPUs (AMD EPYC, Intel Xeon).", "r²SCAN+rVV10 single point of a molecule in our DFT code, with a search for lower electronic states, 4 runs (2 to 3 atoms): 13 to 24 s each on 8 vCPUs (AMD EPYC, AMD EPYC 9755).", "r²SCAN+rVV10 search for saddles and their ends in our DFT code, with the learned potential PET-MAD choosing the steps (101 atoms): 888 s on 16 vCPUs (AMD EPYC).", "search for the lowest product with the learned potential PET-MAD and D3(BJ), 2 runs (101 atoms): 164 to 387 s each on 16 vCPUs (AMD EPYC).", "rev-vdW-DF2 single point in our DFT code, with a search for lower electronic states, 3 runs (98 to 99 atoms): 72 to 153 s each on 16 vCPUs (AMD EPYC, Intel Xeon, Intel Xeon 6975P-C).", "RPBE single point in our DFT code, with a search for lower electronic states, 3 runs (98 to 99 atoms): 97 to 158 s each on 16 vCPUs (AMD EPYC, Intel Xeon).", "HSE06-D3(BJ) single point in our DFT code, with a search for lower electronic states, 2 runs (99 atoms): 25 s each on one H100.", "ωB97M-V single point in our DFT code, with a search for lower electronic states, 2 runs (99 atoms): 66 to 70 s each on one H100.", "r²SCAN+rVV10 single point in our DFT code, with a search for lower electronic states, 2 runs (99 atoms): 272 to 374 s each on 32 vCPUs (AMD EPYC, Intel Xeon).", "rev-vdW-DF2 single point of a molecule in our DFT code, with a search for lower electronic states, 2 runs (2 to 3 atoms): 9 to 34 s each on 8 vCPUs (AMD EPYC, Intel Xeon).", "RPBE single point of a molecule in our DFT code, with a search for lower electronic states, 2 runs (2 to 3 atoms): 5 to 24 s each on 8 vCPUs (AMD EPYC, Intel Xeon).", "HSE06-D3(BJ) single point of a molecule in our DFT code, with a search for lower electronic states, 2 runs (2 to 3 atoms): 10 to 25 s each on 8 vCPUs (AMD EPYC, Intel Xeon).", "ωB97M-V single point of a molecule in our DFT code, with a search for lower electronic states, 2 runs (2 to 3 atoms): 30 to 76 s each on 8 vCPUs (AMD EPYC, Intel Xeon).", "HSE06-D3(BJ) single point in our DFT code, with a search for lower electronic states (98 atoms): 744 s on 16 vCPUs (AMD EPYC).", "ωB97M-V single point in our DFT code, with a search for lower electronic states (98 atoms): 2,763 s on 16 vCPUs (AMD EPYC).", "rev-vdW-DF2 single points on 4 structures in our DFT code, with a search for lower electronic states (101 atoms): 930 s on 16 vCPUs (Intel Xeon).", "RPBE single points on 4 structures in our DFT code, with a search for lower electronic states (101 atoms): 359 s on 16 vCPUs (AMD EPYC).", "HSE06-D3(BJ) single points on 4 structures in our DFT code, with a search for lower electronic states (101 atoms): 2,923 s on 16 vCPUs (AMD EPYC).", "ωB97M-V single points on 4 structures in our DFT code, with a search for lower electronic states (101 atoms): 268 s on one H100.", "r²SCAN+rVV10 single points on 4 structures in our DFT code, with a search for lower electronic states (101 atoms): 2,982 s on 32 vCPUs (Intel Xeon).", "r²SCAN+rVV10 force constants by finite differences in our DFT code, 5 runs (98 to 101 atoms): 650 to 1,247 s each on 16 vCPUs (AMD EPYC, Intel Xeon).", "r²SCAN+rVV10 force constants by finite differences in our DFT code, 2 runs (2 to 3 atoms): 33 to 62 s each on 8 vCPUs (AMD EPYC, Intel Xeon)."]}